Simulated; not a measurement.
{"formula": "Sm3GaC", "space_group": "Pm-3m", "property": "Seebeck coefficient against doping and temperature", "of": {"carriers": "electrons"}, "method": {"name": "Boltzmann equation at a constant relaxation time, on r²SCAN's bands with spin–orbit coupling", "program": "VASP 6.6.1 and BoltzTraP2 26.3.1", "known_error": "In our tests on six undoped semimetals at 300 K, it had the wrong sign in four, and missed the measured coefficients by 9 to 177 μV/K. In later tests with our DFT code on ScAs and WSi₂, whose bands overlap by over 1 eV, it had the right signs, and missed their small coefficients by up to 7 μV/K. Our only test on a doped crystal whose bands overlap by over 0.1 eV in r²SCAN was Cu₃SbSe₄, which is really a semiconductor, and there it missed measured coefficients by up to 340 μV/K."}, "notes": ["The bands are VASP's, with its own PAW files, since our DFT code can't give spin–orbit coupling with the PAW files that we made to hold 4f in the core. So their gap without the coupling can differ from the ground state's.", "BoltzTraP2 interpolated the bands from 372 k-points that symmetry leaves distinct, and misses further points near the edges by about 1 meV.", "Each mass is that of one parabolic band with as many electrons and the same conductivity or Seebeck coefficient. Those are of the electrons alone, and count the undoped crystal's own among them.", "While one sign of carrier conducts, the coefficient depends on how the relaxation time changes with energy, and not on its length. The second set of values has scattering in proportion to the density of states, which in doped crystals missed measurements by more, nearly always falling short, and sometimes had the wrong sign. Among undoped semimetals it had the measured sign in CoSi, NbP, NbAs, TaAs and ScAs, but on r²SCAN's bands not in Fe₂VAl.", "Doping only moves the Fermi level in the static crystal's bands, which is crude at 10²¹ per cm³. Phonon drag and polarons are left out, and whether the crystal can be so doped or so heated isn't calculated.", "The remaining notes are on the crystal's structure and ground state.", "Sm is calculated as trivalent, with its 4f electrons held in the core, so their moment and levels are left out. Its PAW file is pslibrary's, regenerated with an added f projector that was set by agreement with VASP."], "caution": "Some of these results are doubtful; see the notes after them.", "values": {"net_doping_per_cm3": [1e+18, 1e+19, 1e+20, 1e+21], "seebeck_coefficient_microvolt_per_K": {"300 K": [22, 21, 11, -46], "600 K": [29, 28, 19, -55], "900 K": [26, 25, 19, -41]}, "seebeck_coefficient_with_scattering_by_density_of_states_microvolt_per_K": {"300 K": [-11, -12, -25, -14], "600 K": [-13, -13, -18, -36], "900 K": [-22, -23, -25, -45]}, "conductivity_over_relaxation_time_1e18_per_ohm_m_s": {"300 K": [27, 27, 27, 38], "600 K": [39, 39, 38, 45], "900 K": [52, 52, 52, 55]}, "undoped_seebeck_coefficient_microvolt_per_K": {"300 K": 22, "600 K": 29, "900 K": 26}, "undoped_seebeck_coefficient_with_scattering_by_density_of_states_microvolt_per_K": {"300 K": -11, "600 K": -13, "900 K": -22}, "undoped_conductivity_over_relaxation_time_1e18_per_ohm_m_s": {"300 K": 27, "600 K": 39, "900 K": 52}, "undoped_carriers_of_each_sign_per_cm3": {"300 K": 2.6e+20, "600 K": 4.4e+20, "900 K": 6.9e+20}, "fermi_level_above_the_conduction_band_bottom_eV": {"300 K": [0.02, 0.03, 0.03, 0.13], "600 K": [0.03, 0.03, 0.04, 0.12], "900 K": [0.04, 0.04, 0.05, 0.12]}, "conductivity_mass_in_electron_masses": {"300 K": [0.59, 0.59, 0.61, 0.79], "600 K": [0.72, 0.73, 0.73, 0.8], "900 K": [0.8, 0.8, 0.8, 0.84]}, "seebeck_mass_in_electron_masses": {"300 K": [2.1, 2.0, 2.0, 1.9], "600 K": [2.0, 2.0, 2.0, 2.0], "900 K": [2.0, 2.0, 2.0, 1.9]}, "highest_power_factor_over_relaxation_time_1e10_W_per_m_K2_s": {"300 K": 8.0, "600 K": 13, "900 K": 9.5}, "doping_at_that_power_factor_per_cm3": {"300 K": 1e+21, "600 K": 1e+21, "900 K": 1e+21}, "seebeck_coefficient_at_that_power_factor_microvolt_per_K": {"300 K": -46, "600 K": -55, "900 K": -41}, "overlap_of_these_bands_eV": 0.2}, "structure": {"cell": {"a": 4.982}, "sites": [["Sm", "3c", 0, 0.5, 0.5], ["Ga", "1a", 0, 0, 0], ["C", "1b", 0.5, 0.5, 0.5]], "relaxed_in": "r²SCAN", "starting_structure": "a calculated one from the Materials Project"}, "ground_state": {"method": "r²SCAN", "program": "our DFT code", "energy_above_hull_meV_per_atom": 17, "magnetic_order_without_4f_moments": "none"}, "notes_on_the_results": {"notes": ["The undoped crystal's own electrons and holes change the coefficient by 10 μV/K or more up to 10²¹ per cm³ at 300 K, up to 10²¹ at 600 K and up to 10²¹ at 900 K, and the second set's often at heavier doping and lower temperature too. Those values, of which some even have their sign reversed, hang on the overlap, and on giving electrons and holes the same relaxation time. r²SCAN can close a real gap.", "The bands have an overlap of 0.20 eV, against an overlap of 0.20 eV without spin–orbit coupling. A narrow gap or an overlap can change much with the method, and these results with it. The 4f electrons of Sm are held in the core. That leaves out their moments, which would scatter the carriers, and their levels, which may lie in the gap and trap them.", "Within 0.3 eV of their bottom, the conduction bands have minima at a point near k = (0.26, 0, 0) (6 valleys). Here k is in the reciprocal axes of the conventional cell. Valleys with a barrier of under 15 meV between them count as one.", "If the real crystal has a gap, even HSE06 may leave it too narrow or closed, since the structure was relaxed without one, which can move the bonds that set it.", "The undoped values hang on the overlap, and the coefficient above all on the assumption that electrons and holes have the same relaxation time. At 300, 600 and 900 K the two sets disagree even in its sign, so the bands alone don't settle it.", "The highest power factor is sought among the dopings of 10¹⁷ to 10²¹ per cm³ that give the coefficient the carriers' own sign, and leave the Fermi level within 0.5 eV of the overlap. At 300, 600 and 900 K it is still rising at one of those limits. At 300, 600 and 900 K its coefficient is under 100 μV/K in size, so the carriers' own conduction of heat would leave a poor thermoelectric."]}, "run_times": {"this_property": ["VASP, r²SCAN single point, 2 runs (5 atoms): 25 s (54 k-points, light settings) and 63 s (500 k-points) on 4 vCPUs (AMD EPYC).", "VASP, r²SCAN single point with band energies (5 atoms, 500 k-points, bands at 160 k-points): 2.9 min on 4 vCPUs (AMD EPYC).", "VASP, r²SCAN+SOC single point with band energies, 4 runs (5 atoms, 500 k-points): from 5.4 min (bands at 28 k-points) to 13 min (bands at 172 k-points) on 16 vCPUs (AMD EPYC), summing to 33 min.", "BoltzTraP2, band interpolation and Boltzmann transport (5 atoms, 9 bands, 372 irreducible k-points): 18 s on 4 vCPUs (AMD EPYC).", "BoltzTraP2, band interpolation and search for valleys (5 atoms, 9 bands, 372 irreducible k-points): 16 s on 4 vCPUs (AMD EPYC).", "Together these used 9.1 vCPU-hours."]}}